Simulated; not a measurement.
{"formula": "La4RuIr", "space_group": "C2/c", "property": "electric field gradients and quadrupole couplings", "method": {"name": "r²SCAN", "program": "dft", "known_error": "These runs use's own PAW data, which differ from the ground state's."}, "notes": ["The gradients are for atoms at rest. Vzz is the tensor's principal value of largest size. A coupling is the size of eQVzz/h, for the isotope's tabulated quadrupole moment Q (Stone, IAEA, INDC(NDS)-0833, 2021). A site's number counts its element's sites in the structure's order.", "Spin–orbit coupling is left out, which can move the gradients at and beside Ir. In our tests it moved some heavy elements' by next to nothing, and Bi's in Bi₂Se₃ by over half."], "caution": "Some of these results are doubtful; see the notes after them.", "values": {"sites": {"La1": {"Vzz_1e21_V_per_m2": 8.04, "asymmetry": 0.79, "isotope": "139La", "quadrupole_coupling_size_MHz": 40.1, "highest_NQR_line_MHz": 8.02}, "La2": {"Vzz_1e21_V_per_m2": -2.9, "asymmetry": 0.52, "isotope": "139La", "quadrupole_coupling_size_MHz": 14.4, "highest_NQR_line_MHz": 3.01}, "Ru": {"Vzz_1e21_V_per_m2": 5.32, "asymmetry": 0.01, "isotope": "101Ru", "quadrupole_coupling_size_MHz": 59.2, "highest_NQR_line_MHz": 17.8}, "Ir": {"Vzz_1e21_V_per_m2": 8.02, "asymmetry": 0.9, "Vzz_axis": "along a", "isotope": "191Ir", "quadrupole_coupling_size_MHz": 158, "highest_NQR_line_MHz": 89.2}}}, "structure": {"cell": {"a": 8.614, "b": 15.465, "c": 7.082, "beta": 127.27}, "sites": [["La", "8f", 0.2334, 0.1978, 0.2338], ["La", "8f", 0.2468, 0.4505, 0.2513], ["Ru", "4e", 0, 0.0983, 0.25], ["Ir", "4e", 0, 0.5859, 0.25]], "relaxed_in": "r²SCAN", "starting_structure": "a calculated one from the Alexandria database"}, "ground_state": {"method": "r²SCAN", "program": "dft", "energy_above_hull_meV_per_atom": 28, "magnetic_order": "none"}, "notes_on_the_results": {"notes": ["By Löwdin's projections in the DFT code, Ir's d orbitals hold 8.10 electrons, and dxy + dx²−y² − (dxz + dyz)/2 − dz² is +0.01, with z along the axis of Vzz. These counts move charge from anions to cations, so they compare only between sites with like neighbours, and to about 0.03 electron. A positive imbalance makes Vzz more positive, but uneven p orbitals, which aren't counted, often outweigh it.", "The gradient at Ir is less sure than the known error says.", "At La1, La2 and Ru, a coarser mesh of k-points may change the gradient by up to a quarter, or by 0.04 × 10²¹ V/m² where it is small.", "Where the asymmetry is near 1, Vzz's sign and axis say little.", "The remaining notes are on the crystal's structure and ground state.", "Another structure of this formula, one from Alexandria in space group Cmmm, lies 9 meV per atom below the crystal."]}, "run_times": {"this_property": ["r²SCAN single point with electric field gradients (12 atoms, 540 k-points): 3.5 min on 4 vCPUs (Intel Xeon).", "r²SCAN single point with electric field gradients on a coarser k-mesh as a check (12 atoms, 245 k-points): 80 s on 4 vCPUs (Intel Xeon).", "r²SCAN single point (12 atoms, 245 k-points): 16 s on 16 vCPUs (AMD EPYC).", "Together these used 24 vCPU-minutes."]}}